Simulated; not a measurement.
{"formula": "Ni2FePdO6", "space_group": "R3", "property": "relaxed structure and formation energy", "method": {"name": "r²SCAN", "program": "dft", "known_error": "On oxides and halides in our tests, it missed measured formation enthalpies by 0.07 eV per atom and volumes by 1% on average. Its competing phases and elements may have used any of our builds. Put on one zero, their energies agreed within 0.13 meV per atom in nine of ten, but about one magnetic run in fifty ended in another state."}, "notes": ["A learned potential took the relaxation's first steps, and DFT finished it. No distortion of lower symmetry was looked for, except any that an order of spins or orbitals brings, so the crystal may be unstable against one.", "The hull is built from a list of measured and predicted phases of these elements, in the same method. Most of those were relaxed by a learned potential and then loosely by DFT, which in a few left the potential's cell as it was.", "In our tests the cohesive energies of 22 transition metals missed by 0.4 eV per atom on average, and a compound carries its elements' errors in proportion.", "The states at the Fermi level are averaged over about 0.1 eV.", "A label such as Ni1 counts that element's sites, in the structure's order.", "Our list of phases has no other structure of this formula, so none was compared.", "Without a U, r²SCAN can turn an insulating oxide or halide with moments into a metal.", "r²SCAN can give a metal moments that are too large, or that the real one lacks, and can choose the wrong order."], "caution": "Some of these results are doubtful; see the notes after them.", "values": {"formation_energy_eV_per_atom": -1.052, "energy_above_hull_meV_per_atom": 40, "cohesive_energy_eV_per_atom": 4.56, "band_gap_eV": 0.0, "states_at_fermi_level_per_eV_per_atom": 0.57, "unenhanced_sommerfeld_coefficient_mJ_per_K2_per_mol_of_atoms": 1.35, "density_g_per_cm3": 6.34, "volume_Å3_per_atom": 9.83, "magnetic_order": "ferrimagnetic", "kind_of_order_is_decided_in_this_method": true, "net_moment_μB_per_formula_unit": 0.0, "dimensions_of_bonding": 3, "is_polar": true, "nearest_neighbours_Å": {"Fe–O": 1.91, "Ni–O": 1.94, "Pd–O": 2.01}, "neighbours": {"Ni1": "6 O (3 at 1.94 and 3 at 2.13 Å) [NiO₆ octahedron, angles 79 to 103°]", "Ni2": "6 O (3 at 1.98 and 3 at 2.05 Å) [NiO₆ octahedron, angles 78 to 101°]", "Fe": "6 O (3 at 1.91 and 3 at 2.01 Å) [FeO₆ octahedron, angles 80 to 99°]", "Pd": "6 O (3 at 2.01 and 3 at 2.02 Å) [PdO₆ octahedron, angles 84 to 99°]", "O1": "2 Ni at 1.94 and 2.05 Å, 1 Fe at 2.01 Å and 1 Pd at 2.01 Å", "O2": "1 Fe at 1.91 Å, 2 Ni at 1.98 and 2.13 Å and 1 Pd at 2.02 Å"}, "shortest_distances_of_other_pairs_Å": {"Ni–Pd": 2.73, "Ni–Fe": 2.74, "Fe–Pd": 2.91, "Ni–Ni": 2.94}, "lowest_mixture_of_other_formulas": [{"formula": "Ni2FeO4", "space_group": "Fd-3m", "share_of_atoms": 0.35, "formation_energy_eV_per_atom": -1.364, "structure_is_from": "the Materials Project"}, {"formula": "Ni3PdO6", "space_group": "R3", "share_of_atoms": 0.25, "formation_energy_eV_per_atom": -0.937, "structure_is_from": "Alexandria"}, {"formula": "NiPd3O6", "space_group": "Pbam", "share_of_atoms": 0.25, "formation_energy_eV_per_atom": -0.668, "structure_is_from": "our own calculations"}, {"formula": "FeO2", "space_group": "P4_2/mnm", "share_of_atoms": 0.15, "formation_energy_eV_per_atom": -1.422, "structure_is_from": "our own calculations"}], "energy_above_that_mixture_meV_per_atom": 40}, "structure": {"cell": {"a": 5.002, "c": 13.613}, "sites": [["Ni", "3a", 0, 0, 0], ["Ni", "3a", 0, 0, 0.2919], ["Fe", "3a", 0, 0, 0.4934], ["Pd", "3a", 0, 0, 0.7993], ["O", "9b", -0.0023, 0.2987, 0.3951], ["O", "9b", 0.0274, 0.6788, 0.5602]], "relaxed_in": "r²SCAN", "before_relaxation": {"source": "a calculated one, made by putting other elements into a structure from the Materials Project or the Crystallography Open Database and relaxing it with the learned potential PET-OMat", "space_group": "R3", "cell": {"a": 5.096, "c": 13.86}, "sites": [["Ni", "3a", 0, 0, 0], ["Ni", "3a", 0, 0, 0.2938], ["Fe", "3a", 0, 0, 0.4952], ["Pd", "3a", 0, 0, 0.8016], ["O", "9b", 0.0077, 0.3083, 0.3974], ["O", "9b", 0.0314, 0.6725, 0.5613]]}}, "notes_on_the_results": {"notes": ["Through its 6 O, Ni1 shares a face with 1 Pd, edges with 3 Ni, and corners with 6 Fe and 3 Pd. Through its 6 O, Ni2 shares a face with 1 Fe, edges with 3 Ni, and corners with 3 Fe and 6 Pd. Through its 6 O, Fe shares a face with 1 Ni, edges with 3 Pd, and corners with 9 Ni. Through its 6 O, Pd shares a face with 1 Ni, edges with 3 Fe, and corners with 9 Ni.", "The formation energy is relative to ferromagnetic fcc Ni, ferromagnetic bcc Fe, fcc Pd (ferromagnetic in r²SCAN, unlike the real metal; the moments lower that metal by about 10 meV per Pd atom) and O₂ molecules.", "The Fe ions lie on a symmetry axis and, by a rough count from the net moment, may have their d level partly filled, and no run started from a Jahn–Teller distortion that alternates from ion to ion. So r²SCAN could have missed a gap that needs such a distortion, or an order of the orbitals or charges."]}, "run_times": {"relaxation_and_ground_state": ["The learned potential PET-OMat, first guess at the structure, which DFT may not use (10 atoms): 8 s on 4 vCPUs (AMD EPYC).", "r²SCAN single point, 14 runs: from 7 s (10 atoms, 320 k-points, light settings) to 2.1 min (10 atoms, 10×10×10 k-mesh, spin-polarised) on 4 vCPUs, summing to 7.5 min.", "r²SCAN single point, 4 runs (spin-polarised): from 7 s (20 atoms, 196 k-points, light settings) to 29 s (10 atoms, 10×10×10 k-mesh) on 16 vCPUs (AMD EPYC), summing to 56 s.", "r²SCAN relaxation (10 atoms, 432 k-points, spin-polarised, 7 steps): 4 s on one H100 GPU.", "r²SCAN relaxation, 3 runs (10 atoms, 432 k-points, spin-polarised, 6 steps): 34 s to 1.7 min each on 4 vCPUs, summing to 3.1 min.", "r²SCAN single point with band energies, 3 runs (10 atoms, 10×10×10 k-mesh, spin-polarised): from 30 s (bands at 15 k-points) to 88 s (bands at 45 k-points) on 4 vCPUs, summing to 3.1 min.", "Together these used 70 vCPU-minutes and 4 s of an H100."]}}